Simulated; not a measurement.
{"formula": "LaCoAl2", "space_group": "Cmcm", "property": "optical response and colour of a metal", "method": {"name": "r²SCAN", "program": "dft", "known_error": "In our tests on 21 metals, its reflectance near 633 nm missed the measured one by 4 percentage points in the median, but by 19 to 28 in copper, TiN and AuAl₂, and in an earlier test by 38 in VN."}, "notes": ["The spectrum is that of independent particles, without local fields or spin–orbit coupling. The free electrons' damping isn't calculated, but taken as 0.1 eV. The transitions between bands are smeared by 0.1 eV, and their lifetimes, which would smooth peaks and dips, are left out.", "A reflectance is a flat surface's at normal incidence, and the colour is that of its mirror reflection in daylight. They and ε are means over polarisations. The film is free-standing and has that mean ε, and the sunlight is AM1.5G. The sphere is far smaller than the wavelength, and a value for a range is a mean over photon energy.", "r²SCAN misplaces the f levels of La, so the transitions from or to them are unreliable.", "The lowest plasmon is taken as the first energy at which ε₁ rises through zero with an ε₂ under 2, or under 5 if that zero is sharp. The strongest peak of energy loss can lie far higher. Over 8 eV ε₁ often grazes zero, so the plasmon can be many eV wide, and another zero could have counted. Its energy hasn't been tested against measurement.", "The remaining notes are on the crystal's structure and ground state.", "r²SCAN puts the magnetic metals Cr, Fe and Co too low in energy beside many of their compounds, so one that has been made can seem unstable, most of all where that element is among its competing phases."], "values": {"unscreened_plasma_energy_of_free_electrons_eV": 3.39, "least_unscreened_plasma_energy_over_polarisations_eV": 3.11, "polarisation_of_plasmon_and_onset": "along b", "lowest_plasmon_eV": 14.3, "interband_onset_eV": null, "reflectance_percent": {"450 nm": 52, "550 nm": 52, "633 nm": 53, "650 nm": 53}, "permittivity_at_633_nm": {"ε1": 1.5, "ε2": 21}, "interband_ε2": {"0.5 eV": 45, "0.75 eV": 46, "1 eV": 31, "1.25 eV": 32, "1.5 eV": 23, "2 eV": 20, "3 eV": 15, "5 eV": 7.6}, "colour_CIELAB": {"L*": 77, "a*": 1, "b*": 1, "C*": 2}, "sunlight_absorbed_by_an_opaque_piece_percent": 44, "daylight_through_a_10_nm_film_percent": 24, "width_of_hyperbolic_range_eV": 0.0, "absorption_of_a_small_sphere_in_water_um2_per_um3": {"400 to 700 nm": 14, "700 to 1350 nm": 5.3}, "mean_interband_ε2_from_800_to_2500_nm": 35}, "structure": {"cell": {"a": 4.217, "b": 10.159, "c": 7.096}, "sites": [["La", "4c", 0, 0.0427, 0.25], ["Co", "4c", 0, 0.7997, 0.25], ["Al", "8f", 0, 0.3239, 0.0568]], "relaxed_in": "r²SCAN", "starting_structure": "a calculated one from the Alexandria database"}, "ground_state": {"method": "r²SCAN", "program": "dft", "energy_above_hull_meV_per_atom": 63, "magnetic_order": "none"}, "notes_on_the_results": {"notes": ["The free electrons' plasma energy is 3.39 eV (3.5 along a, 3.5 along b and 3.1 along c). The plasmon is given for light polarised along b, where the crystal conducts best. That polarisation's ε₁ first rises through zero at 0.46 eV, but with an ε₂ of 66 that is too damped to count as a plasmon. The lowest zero that is sharp, or has little loss, is the plasmon at 14.30 eV.", "For light polarised along b, the ε₂ of the transitions between bands is already over 1 at 0.3 eV, the lowest energy that is looked at, so no onset is given. A clear window, in which it stays under 1 just above the plasmon, is looked for only where the plasmon lies under 5 eV.", "At 633 nm, by axis, ε is 0.45 + 20i along a, −1.5 + 22i along b and 5.7 + 20i along c. Depending on the polarisation, it reflects 53% along a, 57% along b and 50% along c, a contrast of 7 points.", "The absorption of a small sphere of it in water has no strong, clear peak between 0.5 and 5 eV, but rises to 70 μm² per μm³ by 5 eV. The sphere's plasmon needs ε₁ near −3.5 and a small ε₂.", "From 0.91 eV to 2.98 eV, ε₁ is negative for one polarisation and positive for another, and that is the widest of several such stretches. But to count as hyperbolic it has to be larger in size than ε₂ in both, and no such range is 0.05 eV wide. Within that stretch it comes nearest at 1.52 eV, where ε is 2.6 + 21i along a, −13 + 30i along b and 8.1 + 17i along c."]}, "run_times": {"this_property": ["r²SCAN single point with independent-particle optics (8 atoms, 360 k-points, 114 bands, k·p interpolation between the k-points): 2.7 min on 4 vCPUs (Intel Xeon)."]}}